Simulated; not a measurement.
{"series": "on several surfaces: B₂H₆ dissociates at its B–H bond", "what_changes": "the surface", "about": "These values are gathered from the members' own records, and the series may have further members that aren't given here. A pair of members is compared in the methods that have both. The methods disagree on it if two put it in opposite orders, each by more than any stated margin, and it's otherwise too close to tell if one is within that margin. Signs are counted likewise. A percentage is null where the mean size is within the margin. Agreement between methods doesn't show that they're right.", "quantities": [{"quantity": "the barrier from the lowest earlier minimum on the surface to the saddle, in eV", "methods_and_checks": [{"for": ["bare Al(111)", "bare Cu(111)", "bare Ir(111)", "bare Mo(110)", "bare Pt(111)", "bare Rh(111)", "bare Ru(0001)", "bare Ta(110)", "bare TiN(100)", "bare W(110)", "bare cubic TaN(100), distorted"], "about": "Plane-wave PAW DFT on slabs in the DFT code, with no zero-point terms. A learned potential proposed the structures, r²SCAN+rVV10 converged them, and any other method is a single point on those. This sort of step missed our check against measurements. Against 10 barriers from the gas to the dissociation of H₂, CH₄ and NH₃ on elemental metals, derived from experiments, r²SCAN+rVV10 was off by 0.34 eV on average (55% of their mean size), and too low in 9. Of 24 differences over 0.3 eV between those cases, r²SCAN+rVV10 had the right sign in 24, and was off by 0.26 eV (35%) on average. Most of the references are for a rigid face, where ours relaxes. That of H₂ on Ru is on the way in from the gas, where ours is a later saddle. No precursor was checked. RPBE has no dispersion term, so can put a state that dispersion binds, as it does a large adsorbed molecule, far too high. The methods' agreement is therefore also counted without it."}, {"for": ["bare Co(0001)"], "about": "Plane-wave PAW DFT on slabs in the DFT code, with no zero-point terms. A learned potential proposed the structures, r²SCAN+rVV10 converged them, and any other method is a single point on those. This sort of step missed our check against measurements. Against 10 barriers from the gas to the dissociation of H₂, CH₄ and NH₃ on elemental metals, derived from experiments, r²SCAN+rVV10 was off by 0.34 eV on average (55% of their mean size), and too low in 9. Of 24 differences over 0.3 eV between those cases, r²SCAN+rVV10 had the right sign in 24, and was off by 0.26 eV (35%) on average. Most of the references are for a rigid face, where ours relaxes. That of H₂ on Ru is on the way in from the gas, where ours is a later saddle. No precursor was checked. The methods' agreement is therefore also counted without them."}], "members": [{"member": "bare Al(111)", "r²SCAN+rVV10": 1.1, "rev-vdW-DF2": 1.06, "RPBE": 1.25}, {"member": "bare Co(0001)", "note": "A path with no barrier was found."}, {"member": "bare Cu(111)", "r²SCAN+rVV10": 0.35, "rev-vdW-DF2": 0.48, "RPBE": 0.58}, {"member": "bare Ir(111)", "note": "A path with no barrier was found."}, {"member": "bare Mo(110)", "note": "No path was found."}, {"member": "bare Pt(111)", "note": "A path with no barrier was found."}, {"member": "bare Rh(111)", "note": "A path with no barrier was found."}, {"member": "bare Ru(0001)", "note": "A path with no barrier was found."}, {"member": "bare Ta(110)", "note": "A path with no barrier was found."}, {"member": "bare TiN(100)", "note": "Its own record lists a doubt.", "r²SCAN+rVV10": 1.56, "rev-vdW-DF2": 1.66, "RPBE": 1.6}, {"member": "bare W(110)", "note": "Other bonds changed too, so its value isn't this step's."}, {"member": "bare cubic TaN(100), distorted", "note": "Its own record lists a doubt. ", "r²SCAN+rVV10": 0.46, "rev-vdW-DF2": 0.59, "RPBE": 0.43}], "agreement": {"margin": 0.03, "all methods but RPBE": {"on_each_member's_sign": {"agree": 4, "disagree": 0}, "on_each_pair's_order": {"agree": 6, "disagree": 0}}, "all methods": {"on_each_member's_sign": {"agree": 4, "disagree": 0}, "on_each_pair's_order": {"agree": 5, "disagree": 1}}, "rev-vdW-DF2 against r²SCAN+rVV10": {"on_each_member's_sign": {"agree": 4, "disagree": 0}, "on_each_pair's_order": {"agree": 6, "disagree": 0}, "mean_difference": 0.08, "mean_absolute_difference_as_percent_of_the_mean_size": 11.5, "mean_absolute_difference_in_changes_between_members_as_percent_of_their_mean_size": 12.6}, "RPBE against r²SCAN+rVV10": {"on_each_member's_sign": {"agree": 4, "disagree": 0}, "on_each_pair's_order": {"agree": 5, "disagree": 1}, "mean_difference": 0.0975, "mean_absolute_difference_as_percent_of_the_mean_size": 13.0, "mean_absolute_difference_in_changes_between_members_as_percent_of_their_mean_size": 20.8}}}, {"quantity": "the largest rise on the whole way from the reactants to the products, any desorption included, in eV", "methods_and_checks": [{"for": ["bare Al(111)", "bare Cu(111)", "bare Ir(111)", "bare Mo(110)", "bare Pt(111)", "bare Rh(111)", "bare Ru(0001)", "bare Ta(110)", "bare TiN(100)", "bare W(110)", "bare cubic TaN(100), distorted"], "about": "Plane-wave PAW DFT on slabs in the DFT code, with no zero-point terms. A learned potential proposed the structures, r²SCAN+rVV10 converged them, and any other method is a single point on those. This sort of step missed our check against measurements. Against 10 barriers from the gas to the dissociation of H₂, CH₄ and NH₃ on elemental metals, derived from experiments, r²SCAN+rVV10 was off by 0.34 eV on average (55% of their mean size), and too low in 9. Of 24 differences over 0.3 eV between those cases, r²SCAN+rVV10 had the right sign in 24, and was off by 0.26 eV (35%) on average. Most of the references are for a rigid face, where ours relaxes. That of H₂ on Ru is on the way in from the gas, where ours is a later saddle. No precursor was checked. RPBE has no dispersion term, so can put a state that dispersion binds, as it does a large adsorbed molecule, far too high. The methods' agreement is therefore also counted without it."}, {"for": ["bare Co(0001)"], "about": "Plane-wave PAW DFT on slabs in the DFT code, with no zero-point terms. A learned potential proposed the structures, r²SCAN+rVV10 converged them, and any other method is a single point on those. This sort of step missed our check against measurements. Against 10 barriers from the gas to the dissociation of H₂, CH₄ and NH₃ on elemental metals, derived from experiments, r²SCAN+rVV10 was off by 0.34 eV on average (55% of their mean size), and too low in 9. Of 24 differences over 0.3 eV between those cases, r²SCAN+rVV10 had the right sign in 24, and was off by 0.26 eV (35%) on average. Most of the references are for a rigid face, where ours relaxes. That of H₂ on Ru is on the way in from the gas, where ours is a later saddle. No precursor was checked. The methods' agreement is therefore also counted without them."}], "members": [{"member": "bare Al(111)", "r²SCAN+rVV10": 1.1, "rev-vdW-DF2": 1.06, "RPBE": 1.36}, {"member": "bare Co(0001)", "note": "No saddle was found.", "r²SCAN+rVV10": 0.0}, {"member": "bare Cu(111)", "r²SCAN+rVV10": 0.35, "rev-vdW-DF2": 0.48, "RPBE": 1.07}, {"member": "bare Ir(111)", "note": "No saddle was found. Its own record lists a doubt.", "r²SCAN+rVV10": 0.0}, {"member": "bare Mo(110)", "note": "No path was found."}, {"member": "bare Pt(111)", "note": "No saddle was found. Its own record lists a doubt.", "r²SCAN+rVV10": 0.0}, {"member": "bare Rh(111)", "note": "No saddle was found. Its own record lists a doubt.", "r²SCAN+rVV10": 0.0}, {"member": "bare Ru(0001)", "note": "No saddle was found. Its own record lists a doubt.", "r²SCAN+rVV10": 0.0}, {"member": "bare Ta(110)", "note": "No saddle was found. Its own record lists a doubt.", "r²SCAN+rVV10": 0.0}, {"member": "bare TiN(100)", "note": "Its own record lists a doubt.", "r²SCAN+rVV10": 1.56, "rev-vdW-DF2": 1.66, "RPBE": 1.81}, {"member": "bare W(110)", "note": "Other bonds changed too, so its value isn't this step's."}, {"member": "bare cubic TaN(100), distorted", "note": "Its own record lists a doubt. ", "r²SCAN+rVV10": 0.46, "rev-vdW-DF2": 0.59, "RPBE": 0.68}], "agreement": {"margin": 0.03, "all methods but RPBE": {"on_each_member's_sign": {"agree": 4, "disagree": 0}, "on_each_pair's_order": {"agree": 6, "disagree": 0}}, "all methods": {"on_each_member's_sign": {"agree": 4, "disagree": 0}, "on_each_pair's_order": {"agree": 5, "disagree": 1}}, "rev-vdW-DF2 against r²SCAN+rVV10": {"on_each_member's_sign": {"agree": 4, "disagree": 0}, "on_each_pair's_order": {"agree": 6, "disagree": 0}, "mean_difference": 0.08, "mean_absolute_difference_as_percent_of_the_mean_size": 11.5, "mean_absolute_difference_in_changes_between_members_as_percent_of_their_mean_size": 12.6}, "RPBE against r²SCAN+rVV10": {"on_each_member's_sign": {"agree": 4, "disagree": 0}, "on_each_pair's_order": {"agree": 5, "disagree": 1}, "mean_difference": 0.363, "mean_absolute_difference_as_percent_of_the_mean_size": 41.8, "mean_absolute_difference_in_changes_between_members_as_percent_of_their_mean_size": 35.4}}}, {"quantity": "the saddle's energy from the gas, in eV", "methods_and_checks": [{"for": ["bare Al(111)", "bare Cu(111)", "bare Ir(111)", "bare Mo(110)", "bare Pt(111)", "bare Rh(111)", "bare Ru(0001)", "bare Ta(110)", "bare TiN(100)", "bare W(110)", "bare cubic TaN(100), distorted"], "about": "Plane-wave PAW DFT on slabs in the DFT code, with no zero-point terms. A learned potential proposed the structures, r²SCAN+rVV10 converged them, and any other method is a single point on those. This sort of step missed our check against measurements. Against 10 barriers from the gas to the dissociation of H₂, CH₄ and NH₃ on elemental metals, derived from experiments, r²SCAN+rVV10 was off by 0.34 eV on average (55% of their mean size), and too low in 9. Of 24 differences over 0.3 eV between those cases, r²SCAN+rVV10 had the right sign in 24, and was off by 0.26 eV (35%) on average. Most of the references are for a rigid face, where ours relaxes. That of H₂ on Ru is on the way in from the gas, where ours is a later saddle. No precursor was checked. RPBE has no dispersion term, so can put a state that dispersion binds, as it does a large adsorbed molecule, far too high. The methods' agreement is therefore also counted without it."}, {"for": ["bare Co(0001)"], "about": "Plane-wave PAW DFT on slabs in the DFT code, with no zero-point terms. A learned potential proposed the structures, r²SCAN+rVV10 converged them, and any other method is a single point on those. This sort of step missed our check against measurements. Against 10 barriers from the gas to the dissociation of H₂, CH₄ and NH₃ on elemental metals, derived from experiments, r²SCAN+rVV10 was off by 0.34 eV on average (55% of their mean size), and too low in 9. Of 24 differences over 0.3 eV between those cases, r²SCAN+rVV10 had the right sign in 24, and was off by 0.26 eV (35%) on average. Most of the references are for a rigid face, where ours relaxes. That of H₂ on Ru is on the way in from the gas, where ours is a later saddle. No precursor was checked. The methods' agreement is therefore also counted without them."}], "members": [{"member": "bare Al(111)", "r²SCAN+rVV10": 0.9, "rev-vdW-DF2": 0.84, "RPBE": 1.36}, {"member": "bare Co(0001)", "note": "A path with no barrier was found."}, {"member": "bare Cu(111)", "r²SCAN+rVV10": 0.08, "rev-vdW-DF2": 0.37, "RPBE": 1.07}, {"member": "bare Ir(111)", "note": "A path with no barrier was found."}, {"member": "bare Mo(110)", "note": "No path was found."}, {"member": "bare Pt(111)", "note": "A path with no barrier was found."}, {"member": "bare Rh(111)", "note": "A path with no barrier was found."}, {"member": "bare Ru(0001)", "note": "A path with no barrier was found."}, {"member": "bare Ta(110)", "note": "A path with no barrier was found."}, {"member": "bare TiN(100)", "note": "Its own record lists a doubt.", "r²SCAN+rVV10": 1.02, "rev-vdW-DF2": 1.21, "RPBE": 1.81}, {"member": "bare W(110)", "note": "Its own record lists a doubt. Its path starts with one bond already parted, for which no saddle was located.", "r²SCAN+rVV10": -1.56, "rev-vdW-DF2": -1.28, "RPBE": -0.67}, {"member": "bare cubic TaN(100), distorted", "note": "Its own record lists a doubt. ", "r²SCAN+rVV10": -0.26, "rev-vdW-DF2": -0.03, "RPBE": 0.68}], "agreement": {"margin": 0.03, "all methods but RPBE": {"on_each_member's_sign": {"agree": 4, "disagree": 0, "too_close_to_tell": 1}, "on_each_pair's_order": {"agree": 10, "disagree": 0}}, "all methods": {"on_each_member's_sign": {"agree": 4, "disagree": 1}, "on_each_pair's_order": {"agree": 10, "disagree": 0}}, "rev-vdW-DF2 against r²SCAN+rVV10": {"on_each_member's_sign": {"agree": 4, "disagree": 0, "too_close_to_tell": 1}, "on_each_pair's_order": {"agree": 10, "disagree": 0}, "mean_difference": 0.186, "mean_absolute_difference_as_percent_of_the_mean_size": 27.5, "mean_absolute_difference_in_changes_between_members_as_percent_of_their_mean_size": 12.5}, "RPBE against r²SCAN+rVV10": {"on_each_member's_sign": {"agree": 4, "disagree": 1}, "on_each_pair's_order": {"agree": 10, "disagree": 0}, "mean_difference": 0.814, "mean_absolute_difference_as_percent_of_the_mean_size": 106.5, "mean_absolute_difference_in_changes_between_members_as_percent_of_their_mean_size": 19.1}}}, {"quantity": "the adsorption energy, in eV", "methods_and_checks": [{"for": ["bare Al(111)", "bare Cu(111)", "bare Mo(110)", "bare TiN(100)", "bare cubic TaN(100), distorted"], "about": "Plane-wave PAW DFT on slabs in the DFT code, with no zero-point terms. A learned potential proposed the structures, r²SCAN+rVV10 converged them, and any other method is a single point on those. This sort of step missed our check against measurements. Against 10 barriers from the gas to the dissociation of H₂, CH₄ and NH₃ on elemental metals, derived from experiments, r²SCAN+rVV10 was off by 0.34 eV on average (55% of their mean size), and too low in 9. Of 24 differences over 0.3 eV between those cases, r²SCAN+rVV10 had the right sign in 24, and was off by 0.26 eV (35%) on average. Most of the references are for a rigid face, where ours relaxes. That of H₂ on Ru is on the way in from the gas, where ours is a later saddle. No precursor was checked. RPBE has no dispersion term, so can put a state that dispersion binds, as it does a large adsorbed molecule, far too high. The methods' agreement is therefore also counted without it."}, {"for": ["bare Co(0001)"], "about": "Plane-wave PAW DFT on slabs in the DFT code, with no zero-point terms. A learned potential proposed the structures, r²SCAN+rVV10 converged them, and any other method is a single point on those. This sort of step missed our check against measurements. Against 10 barriers from the gas to the dissociation of H₂, CH₄ and NH₃ on elemental metals, derived from experiments, r²SCAN+rVV10 was off by 0.34 eV on average (55% of their mean size), and too low in 9. Of 24 differences over 0.3 eV between those cases, r²SCAN+rVV10 had the right sign in 24, and was off by 0.26 eV (35%) on average. Most of the references are for a rigid face, where ours relaxes. That of H₂ on Ru is on the way in from the gas, where ours is a later saddle. No precursor was checked. The methods' agreement is therefore also counted without them."}], "members": [{"member": "bare Al(111)", "r²SCAN+rVV10": -0.2, "rev-vdW-DF2": -0.22, "RPBE": 0.11}, {"member": "bare Co(0001)", "r²SCAN+rVV10": -0.94, "rev-vdW-DF2": -0.87, "RPBE": -0.15}, {"member": "bare Cu(111)", "r²SCAN+rVV10": -0.27, "rev-vdW-DF2": -0.11, "RPBE": 0.5}, {"member": "bare Mo(110)", "r²SCAN+rVV10": -1.25, "rev-vdW-DF2": -1.1, "RPBE": -0.5}, {"member": "bare TiN(100)", "note": "Its own record lists a doubt.", "r²SCAN+rVV10": -0.53, "rev-vdW-DF2": -0.45, "RPBE": 0.21}, {"member": "bare cubic TaN(100), distorted", "note": "Its own record lists a doubt. ", "r²SCAN+rVV10": -0.71, "rev-vdW-DF2": -0.62, "RPBE": 0.25}], "agreement": {"margin": 0.03, "rev-vdW-DF2 against r²SCAN+rVV10": {"on_each_member's_sign": {"agree": 6, "disagree": 0}, "on_each_pair's_order": {"agree": 14, "disagree": 1}, "mean_difference": 0.0883, "mean_absolute_difference_as_percent_of_the_mean_size": 14.6, "mean_absolute_difference_in_changes_between_members_as_percent_of_their_mean_size": 15.5}, "RPBE against r²SCAN+rVV10": {"on_each_member's_sign": {"agree": 2, "disagree": 4}, "on_each_pair's_order": {"agree": 11, "disagree": 4}, "mean_difference": 0.72, "mean_absolute_difference_as_percent_of_the_mean_size": 110.8, "mean_absolute_difference_in_changes_between_members_as_percent_of_their_mean_size": 46.0}}}, {"quantity": "the reaction energy, in eV"}]}